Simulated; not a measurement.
{"formula": "Sc3Se4", "space_group": "R-3m", "property": "electric field gradients and quadrupole couplings", "method": {"name": "r²SCAN+rVV10", "program": "dft", "known_error": "In our tests on 74 crystals, 83 quadrupole couplings of various elements lay typically 10% from the measured ones, and within 25% four times in five, though small ones can be far off."}, "notes": ["The gradients are for atoms at rest. Vzz is the tensor's principal value of largest size. A coupling is the size of eQVzz/h, for the isotope's tabulated quadrupole moment Q (Stone, IAEA, INDC(NDS)-0833, 2021). A site's number counts its element's sites in the structure's order."], "caution": "Some of these results are doubtful; see the notes after them.", "structure": {"cell": {"a": 3.842, "c": 37.99}, "sites": [["Sc", "3a", 0, 0, 0], ["Sc", "6c", 0, 0, 0.2448], ["Se", "6c", 0, 0, 0.1242], ["Se", "6c", 0, 0, 0.3754]], "relaxed_in": "r²SCAN+rVV10", "starting_structure": "a calculated one from the Alexandria database"}, "values": {"sites": {"Sc1": {"Vzz_1e21_V_per_m2": -0.49, "asymmetry": 0.0, "Vzz_axis": "along c", "isotope": "45Sc", "quadrupole_coupling_size_MHz": 2.58, "highest_NQR_line_MHz": 0.553}, "Sc2": {"Vzz_1e21_V_per_m2": 1.23, "asymmetry": 0.0, "Vzz_axis": "along c", "isotope": "45Sc", "quadrupole_coupling_size_MHz": 6.52, "highest_NQR_line_MHz": 1.4}, "Se1": {"Vzz_1e21_V_per_m2": 1.61, "asymmetry": 0.0}, "Se2": {"Vzz_1e21_V_per_m2": -0.56, "asymmetry": 0.0}}}, "ground_state": {"method": "r²SCAN+rVV10", "program": "dft", "energy_above_hull_meV_per_atom": 105, "magnetic_order": "none"}, "notes_on_the_results": {"notes": ["At Se1 and Se2, a coarser mesh of k-points may change the gradient by up to a quarter, or by 0.04 × 10²¹ V/m² where it is small.", "The remaining notes are on the crystal's structure and ground state.", "The crystal lies 105 meV per atom above another structure of this formula, one built by analogy with a form of Sc₃Se₂S₂, in space group C2/m."]}, "run_times": {"this_property": ["r²SCAN+rVV10 single point with electric field gradients, 2 runs (7 atoms): 10 s (1,352 k-points) and 11 s (2,646 k-points) on 16 vCPUs (AMD EPYC)."]}}